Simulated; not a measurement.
{"material": "I4/mcm Co₂B(101) on R-3m Bi(01-12)", "family": "joints between two conductors", "design": {"substrate": "Bi", "film": "Co2B", "fit": 1}, "method": "One abrupt interface between two stoichiometric slabs in vacuum, at 0 K, with the film strained to the substrate. Indices are on the axes of each space group's standard setting. Each crystal was relaxed beforehand in r²SCAN+rVV10 in VASP. The learned potential PET-MAD ranked its faces and endings, and with D3 chose the arrangement, and but for magnetic metals and some other magnets set the film's thinning and inner displacements and each slab's far face, which DFT holds as they are. r²SCAN+rVV10 in our DFT code (PAW, 480 eV, dipole correction) relaxed up to 6 Å on each side of the interface, and the same atoms of each slab alone, for up to three pairs of endings. The values are those of the pair with the highest work of separation less the cost of its two cuts, which is the potential's less what the bare slabs gain in DFT.", "check_against_measurements": {"summary": "The works were compared with published values for 30 pairs. The 6 pairs of solid elements, whose values rest on estimated surface energies, were 0.27 J/m² off (root mean square), but the 24 of a metal on a carbide, nitride or boride, mostly measured as liquid drops and then raised by 28% (the median by which the solid metals' calculated surface energies exceed their liquids' measured surface tensions), were 1.3 J/m² too high on average, and their differences hardly beat predicting none (1.15 against 1.26 J/m²). The work functions of 41 faces, nearly all of elements, were 0.31 eV off, and 0.11 eV too low on average. Works between other compounds, and the distance, are unchecked. About a fifth of the library was added after this comparison: most of its magnets, ordered alloys and semimetals, every crystal of over 24 atoms, and those with Pr, Nd or a noble gas.", "properties": {"work of separation": {"bar": "missed, with an error in a change of 1.18 J/m², against a bar of 0.45 and 1.44 for predicting no change", "least_change_taken_as_resolved": "1.45 J/m²"}, "contact potential": {"bar": "missed, with an error in a change of 0.41 eV, against a bar of 0.30 and 0.82 for predicting no change", "least_change_taken_as_resolved": "0.45 eV"}}}, "warnings": ["So thin a slab of Bi(01-12) tends to pair its four planes into two bilayers, and then lacks the bulk's interior.", "Nothing tests how far the two crystals would react in time, or whether this interface could be grown. Other faces, endings or oxygen contents can give very different values."], "caution": "Some of these results are doubtful; see the notes after them.", "substrate": {"formula": "Bi", "space_group": "R-3m", "lattice_lengths_A": [4.524, 4.524, 12.052], "face": "(01-12)", "cells_in_the_ending": 1, "outer_planes_before_relaxing": "Bi₂, Bi₂ at 3.4 Å", "bare_work_function_eV": 4.02}, "film": {"formula": "Co2B", "space_group": "I4/mcm", "lattice_lengths_A": [4.914, 4.914, 4.244], "face": "(101)", "cells_in_the_ending": 1, "outer_planes_before_relaxing": "CoB, Co at 0.5 Å, CoB at 1.7 Å, Co at 2.1 Å", "on_the_relaxed_bare_face": "each element's outermost atom lies at a depth of 0.0 Å for Co and 0.3 Å for B", "note": "The lattice lengths are the unstrained crystal's, and the bare levels the strained film's.", "bare_work_function_eV": 4.55}, "fit": "4 cells of Co₂B(101) on 3 of Bi(01-12), with [010] along [01-1-1], in 65.0 Å² and 108 atoms; the film is strained by +4.5% and −2.5% in the plane and −1.1% along its normal", "values": {"work_of_separation_J_per_m2": 1.92, "shortest_distance_across_A": 2.56, "contact_potential_eV": 0.53}, "standard_errors": {"contact_potential_eV": 0.08}, "definitions": {"work_of_separation_J_per_m2": "The energy to part the interface into two relaxed slabs, with the film still strained.", "shortest_distance_across_A": "The shortest distance between an atom of the substrate and one of the film.", "contact_potential_eV": "The film's work function less the substrate's, on the bare faces that join.", "standard_errors": "Rough allowances for tied endings, a field in a slab, charge in r²SCAN's bands or a semimetal's gap on the k-mesh. They aren't statistical, and leave out the method's own error."}, "search": ["the learned potential PET-MAD, with D3's dispersion, relaxed 32 placings, and has a work of separation of 1.93 J/m² for this one", "Bi ends, before relaxing and in one cell of its face, in Bi₂, Bi₂ at 3.4 Å", "Co₂B ends, before relaxing and in one cell of its face, in CoB, Co at 0.5 Å, CoB at 1.7 Å, Co at 2.1 Å", "the potential has no spin, and was given Ni in place of Co", "in the search, ferromagnetic Co₂B kept its bulk's structure throughout"], "other_endings": [], "bonding": "shortest distance across 2.56 Å (Co–Bi, the film's atom first); contacts within 1.17 times their covalent radii and 0.7 Å of both atoms' shortest: Co–Bi 26.1 per nm² at 2.56–3.20 Å, B–Bi 4.6 per nm² at 2.57–2.62 Å", "structure": {"cell_A": [[0.0, 4.792, 0.0], [-13.571, 0.0, 0.0], [0.0, 0.0, 35.84]], "symbols": "Bi Bi Bi Bi Bi Bi Bi Bi Bi Bi Bi Bi Bi Bi Bi Bi Bi Bi Bi Bi Bi Bi Bi Bi Co B Co Co B Co Co B Co Co B Co Co B Co Co B Co Co B Co Co B Co Co B Co Co B Co Co B Co Co B Co Co B Co Co B Co Co B Co Co B Co Co B Co Co B Co Co B Co Co B Co Co B Co Co B Co Co B Co Co B Co Co B Co Co B Co Co B Co Co B Co", "substrate_atoms": 24, "positions_from_the_learned_potential_A": [[-9.06, 3.03, 7.08], [-6.79, 0.26, 7.14], [-6.79, 0.55, 10.2], [-9.05, 2.61, 10.16], [-4.52, 3.0, 13.29], [-6.78, 0.22, 13.4], [-7.59, 4.41, 17.13], [-10.48, 2.22, 17.09], [-4.53, 3.03, 7.08], [-2.27, 0.26, 7.14], [-2.27, 0.55, 10.2], [-4.53, 2.61, 10.16], [-13.54, 2.96, 13.4], [-2.21, 0.21, 13.49], [-3.61, 4.57, 16.54], [-5.65, 1.97, 16.24], [-0.01, 3.03, 7.08], [-11.32, 0.26, 7.14], [-11.32, 0.55, 10.2], [-0.01, 2.61, 10.16], [-9.03, 2.97, 13.58], [-11.28, 0.19, 13.53], [-12.74, 4.78, 16.67], [-1.36, 2.19, 16.73], [-10.54, 3.09, 28.76], [-9.16, 1.51, 28.5], [-11.17, 0.7, 28.24], [-9.09, 4.71, 27.17], [-7.71, 1.51, 26.91], [-9.72, 2.31, 26.65], [-11.03, 0.7, 25.58], [-13.05, 1.51, 25.32], [-8.27, 0.7, 25.06], [-9.58, 2.31, 23.99], [-11.6, 1.51, 23.74], [-10.22, 4.71, 23.48], [-8.13, 0.7, 22.41], [-10.15, 1.51, 22.15], [-12.16, 0.7, 21.89], [-10.08, 4.71, 20.82], [-8.7, 1.51, 20.56], [-10.71, 2.31, 20.3], [-12.02, 0.7, 19.23], [-7.25, 1.51, 18.97], [-9.26, 0.7, 18.71], [-0.36, 0.7, 28.76], [-12.55, 3.9, 28.5], [-1.0, 3.09, 28.24], [-12.48, 2.31, 27.17], [-11.1, 3.9, 26.91], [-13.12, 4.71, 26.65], [-0.86, 3.09, 25.58], [-2.87, 3.9, 25.32], [-11.67, 3.09, 25.06], [-12.98, 4.71, 23.99], [-1.42, 3.9, 23.74], [-0.04, 2.31, 23.48], [-11.53, 3.09, 22.41], [-13.54, 3.9, 22.15], [-1.98, 3.09, 21.89], [-13.47, 2.31, 20.82], [-12.09, 3.9, 20.56], [-0.53, 4.71, 20.3], [-1.84, 3.09, 19.23], [-10.64, 3.9, 18.97], [-12.66, 3.09, 18.71], [-3.75, 3.09, 28.76], [-2.37, 1.51, 28.5], [-4.39, 0.7, 28.24], [-2.3, 4.71, 27.17], [-0.92, 1.51, 26.91], [-2.94, 2.31, 26.65], [-4.25, 0.7, 25.58], [-6.26, 1.51, 25.32], [-1.49, 0.7, 25.06], [-2.8, 2.31, 23.99], [-4.81, 1.51, 23.74], [-3.43, 4.71, 23.48], [-1.35, 0.7, 22.41], [-3.36, 1.51, 22.15], [-5.38, 0.7, 21.89], [-3.29, 4.71, 20.82], [-1.91, 1.51, 20.56], [-3.93, 2.31, 20.3], [-5.24, 0.7, 19.23], [-0.46, 1.51, 18.97], [-2.48, 0.7, 18.71], [-7.15, 0.7, 28.76], [-5.77, 3.9, 28.5], [-7.78, 3.09, 28.24], [-5.7, 2.31, 27.17], [-4.32, 3.9, 26.91], [-6.33, 4.71, 26.65], [-7.64, 3.09, 25.58], [-9.65, 3.9, 25.32], [-4.88, 3.09, 25.06], [-6.19, 4.71, 23.99], [-8.2, 3.9, 23.74], [-6.83, 2.31, 23.48], [-4.74, 3.09, 22.41], [-6.76, 3.9, 22.15], [-8.77, 3.09, 21.89], [-6.69, 2.31, 20.82], [-5.31, 3.9, 20.56], [-7.32, 4.71, 20.3], [-8.63, 3.09, 19.23], [-3.86, 3.9, 18.97], [-5.87, 3.09, 18.71]], "relaxed_positions_A": [[-9.06, 3.03, 7.08], [-6.79, 0.26, 7.14], [-6.79, 0.55, 10.2], [-9.05, 2.61, 10.16], [-4.51, 2.97, 13.29], [-6.78, 0.19, 13.34], [-7.73, 4.4, 17.06], [-10.46, 2.2, 17.14], [-4.53, 3.03, 7.08], [-2.27, 0.26, 7.14], [-2.27, 0.55, 10.2], [-4.53, 2.61, 10.16], [-13.54, 2.99, 13.36], [-2.24, 0.2, 13.46], [-3.66, 4.48, 16.58], [-5.71, 1.92, 16.32], [-0.01, 3.03, 7.08], [-11.32, 0.26, 7.14], [-11.32, 0.55, 10.2], [-0.01, 2.61, 10.16], [-9.02, 2.99, 13.52], [-11.28, 0.2, 13.48], [-12.74, 4.77, 16.66], [-1.31, 2.18, 16.7], [-10.54, 3.09, 28.76], [-9.16, 1.5, 28.5], [-11.17, 0.69, 28.25], [-9.09, 4.7, 27.18], [-7.71, 1.5, 26.92], [-9.72, 2.31, 26.66], [-11.03, 0.69, 25.59], [-13.05, 1.5, 25.33], [-8.27, 0.69, 25.07], [-9.58, 2.31, 24.0], [-11.6, 1.5, 23.74], [-10.22, 4.7, 23.48], [-8.15, 0.69, 22.4], [-10.17, 1.52, 22.17], [-12.15, 0.69, 21.88], [-10.1, 4.7, 20.88], [-8.65, 1.5, 20.54], [-10.69, 2.3, 20.3], [-11.99, 0.72, 19.18], [-7.33, 1.56, 19.05], [-9.26, 0.69, 18.83], [-0.36, 0.69, 28.76], [-12.55, 3.89, 28.5], [-0.99, 3.09, 28.25], [-12.48, 2.31, 27.18], [-11.1, 3.89, 26.92], [-13.12, 4.7, 26.66], [-0.85, 3.09, 25.59], [-2.87, 3.89, 25.33], [-11.67, 3.09, 25.07], [-12.98, 4.7, 24.0], [-1.42, 3.89, 23.74], [-0.04, 2.31, 23.48], [-11.56, 3.09, 22.41], [-13.57, 3.91, 22.17], [-1.96, 3.08, 21.88], [-13.45, 2.32, 20.85], [-12.04, 3.89, 20.46], [-0.46, 4.69, 20.28], [-1.85, 3.11, 19.25], [-10.67, 3.95, 19.08], [-12.65, 3.06, 18.67], [-3.75, 3.09, 28.76], [-2.37, 1.5, 28.5], [-4.39, 0.69, 28.25], [-2.3, 4.7, 27.18], [-0.92, 1.5, 26.92], [-2.94, 2.31, 26.66], [-4.25, 0.69, 25.59], [-6.26, 1.5, 25.33], [-1.49, 0.69, 25.07], [-2.8, 2.31, 24.0], [-4.81, 1.5, 23.74], [-3.43, 4.7, 23.48], [-1.37, 0.7, 22.4], [-3.38, 1.52, 22.16], [-5.35, 0.69, 21.87], [-3.29, 4.71, 20.84], [-1.84, 1.49, 20.52], [-3.89, 2.31, 20.26], [-5.27, 0.77, 19.12], [-0.45, 1.52, 19.07], [-2.42, 0.66, 18.73], [-7.15, 0.69, 28.76], [-5.77, 3.89, 28.5], [-7.78, 3.09, 28.25], [-5.7, 2.31, 27.18], [-4.32, 3.89, 26.92], [-6.33, 4.7, 26.66], [-7.64, 3.09, 25.59], [-9.65, 3.89, 25.33], [-4.88, 3.09, 25.07], [-6.19, 4.7, 24.0], [-8.2, 3.89, 23.74], [-6.82, 2.31, 23.48], [-4.76, 3.09, 22.39], [-6.77, 3.92, 22.16], [-8.75, 3.09, 21.89], [-6.68, 2.33, 20.83], [-5.25, 3.92, 20.47], [-7.26, 4.7, 20.27], [-8.66, 3.11, 19.22], [-3.94, 3.95, 19.08], [-5.91, 3.11, 18.71]], "largest_force_eV_per_A": 0.062}, "notes_on_the_results": {"warnings": ["Bi has few states at its Fermi level, which its faces, strain or doping can therefore move, and it's calculated without spin–orbit coupling. On this k-mesh its slab shows a gap of 0.16 eV, within which that level is unsure, and the standard errors allow half of it.", "The joined cell has rearranged, moving an atom of Bi in Bi by 1.5 Å, and another search could end elsewhere."]}, "run_times": ["structure search with the learned potential PET-MAD and D3 (108 atoms): 135 s on 16 vCPUs (Intel Xeon).", "r²SCAN+rVV10 relaxation of a slab in our DFT code, 3 runs (24 to 108 atoms): 51 to 4,113 s each on 16 vCPUs (AMD EPYC, Intel Xeon).", "r²SCAN+rVV10 single point of a slab in our DFT code, 2 runs (84 to 108 atoms): 447 to 1,634 s each on 60 vCPUs (Intel Xeon).", "r²SCAN+rVV10 single point of a slab in our DFT code (24 atoms): 55 s on 16 vCPUs (AMD EPYC)."]}